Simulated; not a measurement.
{"formula": "Cs3RbTe2", "space_group": "P-4m2", "property": "spin–orbit splittings at the band edges", "method": {"name": "r²SCAN with spin–orbit coupling", "program": "dft", "known_error": "In our tests on 11 semiconductors with no atom heavier than tellurium, r²SCAN's split-off energies were typically 5% under the measured ones (in Carrier and Wei, arXiv:cond-mat/0403409), while its gaps are usually too narrow, and its spin splittings have had only one test against measurement (Sakano et al., arXiv:1205.3005)."}, "notes": ["The bands, and so the gap, were made self-consistent with spin–orbit coupling, with no atom moved.", "The remaining notes are on the crystal's structure and ground state.", "The gap in r²SCAN+rVV10 is typically 20 to 30% too narrow, by our tests.", "With spin–orbit coupling a gap in r²SCAN+rVV10 is usually too narrow, so it needn't be nearer the real one than the gap without."], "structure": {"cell": {"a": 6.205, "c": 8.771}, "sites": [["Cs", "1a", 0, 0, 0], ["Cs", "1b", 0.5, 0.5, 0], ["Cs", "1c", 0.5, 0.5, 0.5], ["Rb", "1d", 0, 0, 0.5], ["Te", "2g", 0, 0.5, 0.2564]], "relaxed_in": "r²SCAN+rVV10", "starting_structure": "a calculated one from the Open Quantum Materials Database"}, "values": {"r²SCAN_gap_without_the_coupling_eV": 2.17, "r²SCAN_gap_with_the_coupling_eV": 2.05, "valence_top_at": "M", "conduction_bottom_at": "Γ", "valence_spin_splitting_meV": 0, "valence_spin_splitting_coefficient_α_eV_Å": "under 0.05", "conduction_spin_splitting_meV": 0, "conduction_spin_splitting_coefficient_α_eV_Å": "under 0.05"}, "ground_state": {"method": "r²SCAN+rVV10", "program": "dft", "energy_above_hull_meV_per_atom": 34, "magnetic_order": "none"}, "notes_on_the_results": {"notes": ["Without the coupling, the valence edge at M has three levels within 72 meV. With it, the second pair of levels there lies 46 meV lower than the first, and the third 266 meV lower. The closest fit to one threefold level has a split-off energy of 236 meV. That doesn't count as a value, since without the coupling another level lies only 68 meV beyond them, and may be among those pairs.", "Without the coupling, the conduction edge isn't a threefold level that lies clear of the other bands, so it gets no split-off energy.", "Spins at the valence edge: the band's two branches lie within 1 meV of each other. Near M they have no splitting that is linear in k, or one with a coefficient under 0.05 eV Å. The fit gives about 0.033, which is too small to be resolved here.", "Spins at the conduction edge: the band's two branches lie within 1 meV of each other. Near Γ they have no splitting that is linear in k, or one with a coefficient under 0.05 eV Å."]}, "run_times": {"this_property": ["r²SCAN single point, 2 runs (6 atoms): 9 s (36 k-points) and 22 s (108 k-points) on 4 vCPUs (Intel Xeon).", "r²SCAN single point with band energies, 3 runs (6 atoms, 36 k-points): from 6 s (bands at 7 k-points) to 20 s (bands at 42 k-points) on 4 vCPUs, summing to 41 s.", "r²SCAN+SOC single point with band energies (6 atoms, 36 k-points, with a search for the band edges over many further k-points): 38 s on 16 vCPUs (Intel Xeon).", "Together these used 15 vCPU-minutes."]}}